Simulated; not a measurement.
{"title": "First ligand exchange, on hydroxylated monoclinic ZrO₂(-111), with 4.5 bridging OH per nm²: Hf(NEtMe)₄ binds at O–H and loses NEtMe as HNEtMe", "sort": "first ligand exchange", "process": "Steps of this sort occur in a precursor's half-cycle of atomic layer deposition. These molecules and this surface are one of many combinations that were calculated for comparison, and need not be a working process.", "equation": "O–H* + Hf(NEtMe)₄ → O–Hf(NEtMe)₃* + HNEtMe", "notation": "A star marks what is bound to the surface. NEtMe is ethylmethylamido.", "surface": "hydroxylated monoclinic ZrO₂(-111), with 4.5 bridging OH per nm²", "molecules": ["Hf(NEtMe)₄, tetrakis(ethylmethylamido)hafnium (TEMAH)", "HNEtMe, ethylmethylamine"], "series": [{"series": "on several surfaces: Hf(NEtMe)₄ binds at X–H and loses NEtMe as HNEtMe", "what_changes": "the surface", "here": "hydroxylated monoclinic ZrO₂(-111), with 4.5 bridging OH per nm²"}, {"series": "on hydroxylated monoclinic ZrO₂(-111), with 4.5 bridging OH per nm²: M(NEtMe)₄ binds at O–H and loses NEtMe as HNEtMe", "what_changes": "the central atom M", "here": "Hf"}, {"series": "on hydroxylated monoclinic ZrO₂(-111), with 4.5 bridging OH per nm²: HfL₄ binds at O–H and loses L as HL", "what_changes": "the ligand L", "here": "NEtMe"}], "method": {"slab": "The slab was cut from the bulk crystal, with 3 trilayers, of which the lowest is held. Water was split on it, at places that were sought with the learned potential PET-MAD and ranked in r²SCAN+rVV10. Its back has the same ending, which is held too. The cell has r²SCAN+rVV10's own lattice constants. Every OH bridges two Zr, whereas half of those on the like face of HfO₂ are terminal, so the two differ in their sites as well as their cation. For this record DFT relaxed all but the 45 held atoms of the slab's 126 (Zr₃₆H₁₂O₇₈), in a periodic cell of 11.97 by 12.18 Å at 114° (1.33 nm²) that is 30 Å high.", "dft": "Plane-wave PAW DFT in our DFT code, with a cutoff of 540 eV (around which the plane waves fade out), the Γ point alone, Gaussian smearing of 0.01 eV and a dipole correction. Each gas is one molecule in a box, at the same cutoff. Structures were converged on r²SCAN+rVV10's own forces, to 0.03 eV/Å unless a doubt says otherwise, by our optimiser, in which a learned potential only chooses the next point. Each energy is then a single point with a search for lower electronic states, magnetic ones included. The values in HSE06-D3(BJ), rev-vdW-DF2, RPBE and ωB97M-V are such single points on r²SCAN+rVV10's structures, and not those methods' own minima or saddles. RPBE has no dispersion term, so can put a state that dispersion binds, as it does a large adsorbed molecule, far too high.", "search": "Paths were searched with the potential PET-MAD (PET-MAD-S 1.6, learned from r²SCAN without spin), with D3(BJ) added. From 22 choices of reacting atoms it relaxed 224 poses with the bonds half made, tried to climb from 32 of them to saddles, and drove the bonds from 20 other starts, and found 42 paths, repeats included. The choices were of these sorts: at an OH bonded to two Zr, with that group's own hydrogen; at an O atom bonded to three Zr, with the proton of a neighbour, an OH bonded to two Zr; at an OH bonded to two Zr, with that group's own hydrogen, from a start that also touches an O atom bonded to three Zr. A second learned potential made 192 further searches for saddles and relaxed 200 poses of the adsorbed gas. 11 of the lowest paths were then tried in DFT. The record gives one that runs downhill from the gas if there is one, and otherwise the lowest, preferring those without side reactions. Each saddle has a negative curvature in DFT, and was followed down on both sides. A lower path, or another reaction altogether, may exist. Any barrier between the gas and the path's start wasn't searched for in DFT.", "zero_point_terms": "They are harmonic, from the vibrations of 16 atoms at and around the reacting bonds, with all the others held. Each is for r²SCAN+rVV10's own states, and needn't suit a method whose value is between others. None is given for a value whose free molecule isn't wholly among those atoms.", "warnings": "The optimiser's points go through the program's interface for dynamics, which can warn of a trajectory's energy whenever the search jumps to an unrelated structure. A real change of electronic state at a given structure shows against its single point, and is then listed as a doubt."}, "known_errors": ["This sort of step missed our check against measurements. Against 4 measured apparent activation energies, of silanes with silica's OH and of water with Al–CH₃, with zero-point terms added, r²SCAN+rVV10 was off by 0.27 eV on average (31% of their mean size), and too low in 2. On the same structures the error was 0.26 eV (30%) in HSE06-D3(BJ), 0.28 eV (33%) in rev-vdW-DF2, 0.48 eV (56%) in RPBE. Of 5 differences over 0.3 eV between those cases, r²SCAN+rVV10 had the right sign in 3, and was off by 0.45 eV (55%) on average. One reference was measured in supercritical CO₂, and one is our slope through two measured rates. No barrier of a metal precursor, or on a nitride, was checked. As a rough test of energies, one molecule's ligand exchanges in r²SCAN+rVV10 released this share of a whole cycle's measured heat, which includes the film's condensation: 72% for Al₂O₃.", "In 97 random steps of this kind, searched with one potential, a second search with twice the tries found a path more than 0.1 eV lower, or one with no barrier, in 16, where barriers averaged 0.9 eV. Three slower ones hadn't ended, and neither search can find a mechanism that wasn't among its routes.", "On our structures, mostly of non-metals, VASP's single points repeated 133 of r²SCAN+rVV10's barriers to 0.008 eV on average (1% of their mean size), and 159 reaction energies to 0.012 eV (1%). A finer k-mesh moved such values by under 0.01 eV on average (under 1%), and by 0.17 eV at most.", "Energies are electronic ones, extrapolated to no smearing, with no zero-point, thermal or entropy terms and no spin–orbit coupling. They hold for this slab and coverage, and the slab's size wasn't varied for this case."], "reacting_bonds": {"site_and_mechanism": "at an OH bonded to two Zr, with that group's own hydrogen", "bonds_to_form": ["H126–N130", "Hf127–O118"], "bonds_to_break": ["O118–H126"], "bonds_free_to_break_or_stay": ["Hf127–N130"]}, "outcome": "One saddle was found on the path. The path's largest rise is from the path's end to the products apart.", "values": [{"quantity": "barrier", "definition": "The energy of the saddle less that of the adsorbed complex. The path itself starts 0.12 eV above the latter, and no barrier between those two was calculated.", "eV": {"HSE06-D3(BJ)": 0.09, "rev-vdW-DF2": 0.25, "RPBE": 0.95, "ωB97M-V": 0.12}, "zero_point_term_to_add_eV": {"r²SCAN+rVV10": -0.07}}, {"quantity": "saddle's energy from the gas", "definition": "The energy of the saddle less that of the reactants apart. It's negative where the saddle lies below the gas's level.", "eV": {"r²SCAN+rVV10": -2.05, "HSE06-D3(BJ)": -2.37, "rev-vdW-DF2": -1.47, "RPBE": 2.0, "ωB97M-V": -2.29}, "agreement": "The slab's 4 methods with dispersion agree on the sign, and span 0.90 eV, or 44% of r²SCAN+rVV10's value. RPBE, without dispersion, has the opposite sign to r²SCAN+rVV10."}, {"quantity": "reverse barrier", "definition": "The energy of the saddle less that of the path's end.", "eV": {"r²SCAN+rVV10": 2.51, "HSE06-D3(BJ)": 2.6, "rev-vdW-DF2": 2.41, "RPBE": 2.35, "ωB97M-V": 2.62}, "agreement": "The slab's 4 methods with dispersion span 0.21 eV, or 8% of r²SCAN+rVV10's value.", "zero_point_term_to_add_eV": {"r²SCAN+rVV10": -0.13}}, {"quantity": "largest rise", "definition": "Each method's own largest rise from one state to a later one, between the reactants and the products, among the states that it calculated. In r²SCAN+rVV10 it's from the path's end to the products apart.", "eV": {"r²SCAN+rVV10": 1.42, "HSE06-D3(BJ)": 1.45, "rev-vdW-DF2": 1.23, "RPBE": 2.0, "ωB97M-V": 1.57}, "agreement": "The slab's 4 methods with dispersion span 0.34 eV, or 24% of r²SCAN+rVV10's value."}, {"quantity": "adsorption energy"}, {"quantity": "reaction energy", "definition": "The energy of the products apart less that of the reactants apart. It's negative where the step releases energy. The surface after was relaxed from this path's end, and may not be in its lowest form.", "eV": {"r²SCAN+rVV10": -3.14, "HSE06-D3(BJ)": -3.52, "rev-vdW-DF2": -2.66, "RPBE": -0.62, "ωB97M-V": -3.34}, "agreement": "The slab's 4 methods with dispersion agree on the sign, and span 0.86 eV, or 27% of r²SCAN+rVV10's value. RPBE, without dispersion, has the same sign as r²SCAN+rVV10."}, {"quantity": "reaction energy before anything leaves", "definition": "The energy of the path's end less that of the reactants apart.", "eV": {"r²SCAN+rVV10": -4.57, "HSE06-D3(BJ)": -4.97, "rev-vdW-DF2": -3.89, "RPBE": -0.34, "ωB97M-V": -4.91}, "agreement": "The slab's 4 methods with dispersion agree on the sign, and span 1.08 eV, or 24% of r²SCAN+rVV10's value. RPBE, without dispersion, has the same sign as r²SCAN+rVV10."}, {"quantity": "desorption energy of what leaves", "definition": "The energy of the products apart less that of the path's end. It includes the surface's relaxation afterwards, and no barrier to it was searched for.", "eV": {"r²SCAN+rVV10": 1.42, "HSE06-D3(BJ)": 1.45, "rev-vdW-DF2": 1.23, "RPBE": -0.28, "ωB97M-V": 1.57}, "agreement": "The slab's 4 methods with dispersion agree on the sign, and span 0.34 eV, or 24% of r²SCAN+rVV10's value. RPBE, without dispersion, has the opposite sign to r²SCAN+rVV10."}], "notes": ["A separate search over sites and conformers found no product of this equation alone that lies more than 0.05 eV below this path's.", "The first path began above the adsorbed complex, and had its top at -1.95 eV from the reactants apart in r²SCAN+rVV10. So the potential also drove the step's bonds from that complex, and DFT tried the lowest of those paths. This record gives the second path. The first's last energy is -2.40 eV.", "No rate is given, since the barrier or the vibrations that were calculated don't support one."], "states": {"about": "All of these are r²SCAN+rVV10's, unless a key names another method. An atom's number is its place in the cell, and a bonded neighbour is any atom within about 1.3 times the sum of the covalent radii, which at a saddle can be a mere contact. Energies count from the surface before the step, with any arriving gas far away. An imaginary wavenumber is from DFT's curvature along a direction that the optimiser's model gave, so its size is a lower limit. Stiff vibrations are the harmonic ones above 1300 cm⁻¹, of the atoms around the reacting bonds alone. A slab's gap and edges are those of the whole thin slab at its k-points, surface states and underside included, so they aren't the material's own. Where a molecule has no bound empty level, its LUMO is a state of its box. The dipole is the whole cell's, and is positive where its positive end is on top.", "in_order": [{"state": "the surface before the step", "is": "a minimum", "lengths_Å": {"O118–H126": 0.96}, "stiff_vibrations_per_cm": [3776], "bonded_neighbours_Å": {"O118": "H126 0.96, Zr98 2.19, Zr105 2.36", "H126": "O118 0.96"}, "bader_charges_e": {"O118": -1.26, "H126": 0.56}, "gap_eV": {"r²SCAN+rVV10": 4.43, "HSE06-D3(BJ)": 5.56}, "band_edges_from_the_vacuum_eV": {"r²SCAN+rVV10": {"highest_filled": -6.52, "lowest_empty": -2.09}, "HSE06-D3(BJ)": {"highest_filled": -7.22, "lowest_empty": -1.67}}, "dipole_e_Å": 0.0}, {"state": "the arriving gas", "is": "a molecule of HfC₁₂H₃₂N₄", "lengths_Å": {"Hf127–N130": 2.04}, "bonded_neighbours_Å": {"Hf127": "N142 2.03, N130 2.04, N166 2.05, N154 2.05", "N130": "C131 1.45, C129 1.45, Hf127 2.04"}, "bader_charges_e": {"Hf127": 2.41, "N130": -1.27}, "homo_lumo_gap_eV": {"r²SCAN+rVV10": 4.32, "HSE06-D3(BJ)": 4.78}}, {"state": "the adsorbed complex", "is": "a minimum off the path, the lowest that was found with the gas whole, which may lie at another site", "energy_eV": -2.21, "lengths_Å": {"Hf127–N130": 2.08, "Hf127–O118": 2.21, "N166–Zr105": 2.52}, "bonded_neighbours_Å": {"Zr105": "O84 2.12, O112 2.17, O110 2.18, O108 2.19, O115 2.23, O85 2.24, N166 2.52", "O118": "H126 0.96, Zr98 2.17, Hf127 2.21", "Hf127": "N154 2.06, N142 2.07, N130 2.08, N166 2.27, O118 2.21, C167 2.85", "N130": "C129 1.45, C131 1.46, Hf127 2.08", "N166": "C167 1.48, C165 1.49, Hf127 2.27, Zr105 2.52"}, "bader_charges_e": {"Zr105": 2.69, "O118": -1.3, "Hf127": 2.48, "N130": -1.24, "N166": -1.23, "sum over the atoms from the gas": 0.04}, "gap_eV": {"r²SCAN+rVV10": 2.57, "HSE06-D3(BJ)": 3.54}, "dipole_e_Å": 0.05, "other_bonds_since_the_reactants": "Zr105–N166 formed, and Zr105–O118 parted"}, {"state": "the path's start", "is": "a minimum", "energy_eV": -2.08, "lengths_Å": {"H126–N130": 2.11, "Hf127–O118": 2.19, "O118–H126": 0.97, "Hf127–N130": 2.11}, "other_bonds_since_the_reactants": "Zr102–N142, Zr105–N154 and O108–Hf127 formed, and Zr105–O118 parted"}, {"state": "the saddle", "is": "a saddle", "energy_eV": -2.05, "lengths_Å": {"H126–N130": 1.59, "Hf127–O118": 2.17, "O118–H126": 1.03, "Hf127–N130": 2.22}, "angles_deg": {"O118–H126–N130": 136, "Hf127–N130–H126": 72, "H126–O118–Hf127": 83, "N130–Hf127–O118": 68}, "imaginary_wavenumber_per_cm": 82, "bonded_neighbours_Å": {"O118": "H126 1.03, Zr98 2.14, Hf127 2.17", "H126": "O118 1.03, Hf127 2.29", "Hf127": "N166 2.11, N130 2.22, N142 2.22, N154 2.25, O118 2.17, O108 2.33, H126 2.29", "N130": "C131 1.45, C129 1.46, Hf127 2.22"}, "bader_charges_e": {"O118": -1.32, "H126": 0.59, "Hf127": 2.55, "N130": -1.24}, "gap_eV": {"r²SCAN+rVV10": 2.61, "HSE06-D3(BJ)": 3.58}, "dipole_e_Å": 0.07, "other_bonds_since_the_reactants": "Zr102–N142, Zr105–N154 and O108–Hf127 formed, and Zr105–O118 parted"}, {"state": "the path's end", "is": "a minimum", "energy_eV": -4.57, "lengths_Å": {"H126–N130": 1.02, "Hf127–O118": 1.91, "O118–H126": 2.06, "Hf127–N130": 4.54}, "bonded_neighbours_Å": {"O118": "Hf127 1.91, Zr98 2.10", "H126": "N130 1.02", "Hf127": "O118 1.91, O108 2.17, N166 2.08, N142 2.15, N154 2.20, C143 2.86", "N130": "H126 1.02, C131 1.47, C129 1.48, Zr100 2.53"}, "bader_charges_e": {"O118": -1.28, "H126": 0.41, "Hf127": 2.5, "N130": -1.1}, "gap_eV": {"r²SCAN+rVV10": 3.12, "HSE06-D3(BJ)": 4.12}, "dipole_e_Å": 0.36, "other_bonds_since_the_reactants": "Zr100–N130, Zr102–N142, Zr105–N154 and O108–Hf127 formed, and Zr105–O118 parted"}, {"state": "the surface after the step", "is": "a minimum", "lengths_Å": {"Hf127–O118": 1.91}, "bonded_neighbours_Å": {"O118": "Hf127 1.91, Zr98 2.07", "Hf127": "O118 1.91, O108 2.19, N166 2.07, N142 2.16, N154 2.20, C143 2.86"}, "bader_charges_e": {"O118": -1.26, "Hf127": 2.5}, "gap_eV": {"r²SCAN+rVV10": 2.99, "HSE06-D3(BJ)": 3.99}, "band_edges_from_the_vacuum_eV": {"r²SCAN+rVV10": {"highest_filled": -4.84, "lowest_empty": -1.84}, "HSE06-D3(BJ)": {"highest_filled": -5.44, "lowest_empty": -1.45}}, "dipole_e_Å": 0.2, "other_bonds_since_the_reactants": "Zr102–N142, Zr105–N154 and O108–Hf127 formed, and Zr105–O118 parted"}, {"state": "the leaving gas", "is": "a molecule of C₃H₉N", "lengths_Å": {"H126–N130": 1.01}, "bonded_neighbours_Å": {"H126": "N130 1.01", "N130": "H126 1.01, C131 1.45, C129 1.45"}, "bader_charges_e": {"H126": 0.33, "N130": -1.03}, "homo_lumo_gap_eV": {"r²SCAN+rVV10": 5.15, "HSE06-D3(BJ)": 5.6}}]}, "structures": {"about": "Positions in Å of the reacting groups and the atoms that hold them, with the vacuum along +z. The slab is periodic in its plane, so two bonded atoms may be printed a cell apart. The minima and saddles are r²SCAN+rVV10's.", "the path's start": "Zr98 -3.63 9.42 14.32; Zr100 -6.75 10.66 14.37; Zr102 -1.09 7.02 14.64; Zr105 -0.55 11.03 14.86; O108 -1.56 9.18 15.28; O118 -3.70 8.58 16.33; H126 -4.46 8.80 16.89; Hf127 -2.04 9.17 17.63; C128 -5.97 10.83 17.54; C129 -4.49 11.04 17.86; N130 -3.79 9.95 18.53; C131 -4.46 9.55 19.74; H132 -6.14 9.91 16.97; H133 -6.34 11.69 16.97; H134 -6.58 10.76 18.44; H135 -3.99 11.28 16.92; H136 -4.42 11.97 18.47; H137 -5.46 9.13 19.55; H138 -4.60 10.40 20.44; H139 -3.88 8.78 20.25; C140 -3.02 5.85 18.14; C141 -1.54 5.90 17.80; N142 -1.13 7.15 17.13; C143 0.32 7.32 17.33; H144 -3.31 6.70 18.76; H145 -3.63 5.86 17.25; H146 -3.24 4.93 18.70; H147 -0.96 5.75 18.72; H148 -1.28 5.04 17.17; H149 0.86 6.42 17.05; H150 0.68 8.14 16.71; H151 0.59 7.55 18.37; C152 1.45 12.02 18.02; C153 0.41 10.91 18.16; N154 -0.83 11.06 17.35; C155 -1.46 12.32 17.81; H156 1.14 12.93 18.53; H157 2.39 11.70 18.49; H158 1.65 12.29 16.99; H159 0.86 9.94 17.94; H160 0.13 10.87 19.22; H161 -2.44 12.47 17.36; H162 -1.57 12.33 18.90; H163 -0.85 13.19 17.52; C164 -1.77 7.07 21.39; C165 -0.83 7.79 20.42; N166 -1.43 8.86 19.63; C167 -1.62 9.98 20.55; H168 -1.23 6.32 21.96; H169 -2.22 7.76 22.11; H170 -2.58 6.57 20.85; H171 0.01 8.20 21.00; H172 -0.39 7.03 19.77; H173 -2.26 9.73 21.40; H174 -0.65 10.31 20.97; H175 -2.08 10.83 20.05", "the saddle": "Zr98 -3.65 9.41 14.34; Zr100 -6.75 10.66 14.37; Zr102 -1.09 7.01 14.62; Zr105 -0.55 11.03 14.85; O108 -1.53 9.16 15.28; O118 -3.72 8.56 16.30; H126 -4.27 8.90 17.10; Hf127 -2.04 9.12 17.56; C128 -6.10 10.87 17.56; C129 -4.61 10.99 17.88; N130 -3.98 9.78 18.40; C131 -4.62 9.33 19.63; H132 -6.30 9.98 16.95; H133 -6.44 11.77 17.04; H134 -6.71 10.76 18.46; H135 -4.11 11.28 16.95; H136 -4.47 11.83 18.58; H137 -5.64 8.96 19.45; H138 -4.70 10.14 20.37; H139 -4.04 8.53 20.08; C140 -3.00 5.84 18.13; C141 -1.52 5.91 17.82; N142 -1.11 7.15 17.14; C143 0.34 7.32 17.33; H144 -3.31 6.68 18.76; H145 -3.60 5.86 17.22; H146 -3.23 4.92 18.67; H147 -0.96 5.78 18.75; H148 -1.23 5.04 17.20; H149 0.88 6.42 17.04; H150 0.70 8.15 16.71; H151 0.62 7.54 18.37; C152 1.38 12.03 18.05; C153 0.36 10.90 18.18; N154 -0.88 11.03 17.34; C155 -1.54 12.27 17.80; H156 1.04 12.93 18.57; H157 2.32 11.73 18.52; H158 1.58 12.32 17.02; H159 0.83 9.95 17.94; H160 0.07 10.83 19.23; H161 -2.52 12.40 17.35; H162 -1.64 12.29 18.89; H163 -0.95 13.16 17.52; C164 -1.76 7.10 21.38; C165 -0.86 7.86 20.41; N166 -1.53 8.86 19.59; C167 -1.84 9.98 20.47; H168 -1.17 6.39 21.97; H169 -2.27 7.76 22.09; H170 -2.52 6.53 20.84; H171 -0.06 8.35 21.00; H172 -0.35 7.13 19.79; H173 -2.48 9.70 21.31; H174 -0.92 10.41 20.91; H175 -2.36 10.78 19.94", "the path's end": "Zr98 -3.67 9.42 14.37; Zr100 -6.77 10.65 14.48; Zr102 -1.05 6.97 14.54; Zr105 -0.56 11.06 14.81; O108 -1.47 9.05 15.13; O118 -3.76 9.04 16.43; H126 -5.29 10.36 16.85; Hf127 -2.02 8.97 17.23; C128 -8.03 11.86 18.05; C129 -6.55 11.68 17.76; N130 -6.30 10.47 16.95; C131 -6.76 9.27 17.64; H132 -8.60 11.84 17.12; H133 -8.21 12.84 18.50; H134 -8.41 11.10 18.73; H135 -6.17 12.54 17.20; H136 -5.99 11.62 18.71; H137 -7.83 9.14 17.52; H138 -6.52 9.30 18.71; H139 -6.25 8.40 17.23; C140 -2.94 5.77 18.09; C141 -1.45 5.86 17.82; N142 -1.03 7.06 17.08; C143 0.35 7.38 17.46; H144 -3.27 6.58 18.73; H145 -3.51 5.80 17.16; H146 -3.16 4.82 18.59; H147 -0.92 5.85 18.79; H148 -1.10 4.96 17.29; H149 1.03 6.57 17.19; H150 0.70 8.28 16.95; H151 0.45 7.53 18.55; C152 0.52 12.61 18.17; C153 -0.10 11.21 18.18; N154 -1.16 10.99 17.17; C155 -2.32 11.82 17.56; H156 -0.23 13.38 18.36; H157 1.27 12.68 18.95; H158 1.00 12.83 17.21; H159 0.69 10.46 18.03; H160 -0.53 11.03 19.17; H161 -3.19 11.61 16.93; H162 -2.59 11.63 18.60; H163 -2.12 12.89 17.43; C164 -1.80 7.62 21.27; C165 -1.49 8.81 20.38; N166 -2.41 9.01 19.27; C167 -3.74 9.38 19.74; H168 -1.04 7.52 22.06; H169 -2.77 7.72 21.77; H170 -1.82 6.69 20.70; H171 -1.47 9.72 21.01; H172 -0.48 8.70 19.98; H173 -4.26 8.56 20.25; H174 -3.70 10.22 20.45; H175 -4.36 9.68 18.90"}, "run_times": ["search for the step's paths with the learned potential PET-MAD and D3(BJ) (175 atoms): 6,237 s on 16 vCPUs (Intel Xeon).", "first guesses at the step's saddles with the learned potential PET-MAD and D3(BJ) (175 atoms): 1,554 s on 16 vCPUs (AMD EPYC).", "searches for saddles and their ends with a learned potential, and not DFT, 3 runs (175 atoms): 33 to 328 s each on one shared H100.", "turning groups about their bonds, with no energies: 3 s on 4 vCPUs (AMD EPYC).", "relaxations with a learned potential, and not DFT, 2 runs (162 to 175 atoms): 54 to 61 s each on one shared H100.", "checks of the proposed structures with the learned potential PET-MAD and D3(BJ), 2 runs (175 atoms): 96 to 350 s each on 8 vCPUs (AMD EPYC, Intel Xeon).", "r²SCAN+rVV10 relaxation in our DFT code, with the learned potential PET-MAD choosing the steps, 11 runs (126 to 175 atoms): 37 to 341 s each on 16 vCPUs (AMD EPYC, AMD EPYC 9755).", "r²SCAN+rVV10 single point in our DFT code, with a search for lower electronic states, 17 runs (126 to 175 atoms): 74 to 285 s each on 16 vCPUs (AMD EPYC, AMD EPYC 9755).", "r²SCAN+rVV10 relaxation of a molecule in our DFT code, with the learned potential PET-MAD choosing the steps (49 atoms): 60 s on 16 vCPUs (AMD EPYC).", "r²SCAN+rVV10 single point of a molecule in our DFT code, with a search for lower electronic states (49 atoms): 68 s on 16 vCPUs (AMD EPYC).", "r²SCAN+rVV10 search for saddles and their ends in our DFT code, with the learned potential PET-MAD choosing the steps, 2 runs (175 atoms): 1,187 to 2,933 s each on 16 vCPUs (AMD EPYC, AMD EPYC 9755).", "search for the lowest product with the learned potential PET-MAD and D3(BJ) (175 atoms): 1,290 s on 16 vCPUs (AMD EPYC).", "relaxations with the learned potential PET-MAD and D3(BJ) (162 atoms): 267 s on 16 vCPUs (Intel Xeon).", "r²SCAN+rVV10 relaxation of a molecule in our DFT code, with the learned potential PET-MAD choosing the steps, 3 runs (13 atoms): 34 to 51 s each on 8 vCPUs (AMD EPYC, AMD EPYC 9755).", "r²SCAN+rVV10 single point of a molecule in our DFT code, with a search for lower electronic states, 3 runs (13 atoms): 31 to 48 s each on 8 vCPUs (AMD EPYC, AMD EPYC 9755).", "rev-vdW-DF2 single point in our DFT code, with a search for lower electronic states, 2 runs (126 to 162 atoms): 42 to 79 s each on 16 vCPUs (AMD EPYC).", "RPBE single point in our DFT code, with a search for lower electronic states, 2 runs (126 to 162 atoms): 33 to 62 s each on 16 vCPUs (AMD EPYC).", "HSE06-D3(BJ) single point in our DFT code, with a search for lower electronic states, 2 runs (126 to 162 atoms): 21 s each on one H200.", "ωB97M-V single point in our DFT code, with a search for lower electronic states, 2 runs (126 to 162 atoms): 43 to 47 s each on one H200.", "rev-vdW-DF2 single point of a molecule in our DFT code, with a search for lower electronic states (49 atoms): 34 s on 16 vCPUs (AMD EPYC).", "RPBE single point of a molecule in our DFT code, with a search for lower electronic states (49 atoms): 22 s on 16 vCPUs (AMD EPYC).", "HSE06-D3(BJ) single point of a molecule in our DFT code, with a search for lower electronic states (49 atoms): 12 s on one H200.", "ωB97M-V single point of a molecule in our DFT code, with a search for lower electronic states (49 atoms): 25 s on one H200.", "rev-vdW-DF2 single point of a molecule in our DFT code, with a search for lower electronic states (13 atoms): 39 s on 8 vCPUs (AMD EPYC).", "RPBE single point of a molecule in our DFT code, with a search for lower electronic states (13 atoms): 20 s on 8 vCPUs (AMD EPYC).", "HSE06-D3(BJ) single point of a molecule in our DFT code, with a search for lower electronic states (13 atoms): 33 s on 8 vCPUs (AMD EPYC).", "ωB97M-V single point of a molecule in our DFT code, with a search for lower electronic states (13 atoms): 85 s on 8 vCPUs (AMD EPYC).", "rev-vdW-DF2 single points on 4 structures in our DFT code, with a search for lower electronic states, 2 runs (175 atoms): 337 to 650 s each on 16 vCPUs (AMD EPYC, AMD EPYC 9755).", "RPBE single points on 4 structures in our DFT code, with a search for lower electronic states, 2 runs (175 atoms): 297 to 453 s each on 16 vCPUs (AMD EPYC, AMD EPYC 9755).", "HSE06-D3(BJ) single points on 4 structures in our DFT code, with a search for lower electronic states (175 atoms): 84 s on one H200.", "ωB97M-V single points on 4 structures in our DFT code, with a search for lower electronic states (175 atoms): 212 s on one H200.", "r²SCAN+rVV10 force constants by finite differences in our DFT code, 11 runs (49 to 175 atoms): 509 to 3,252 s each on 16 vCPUs (AMD EPYC, AMD EPYC 9755, Intel Xeon).", "r²SCAN+rVV10 force constants by finite differences in our DFT code (13 atoms): 264 s on 8 vCPUs (AMD EPYC).", "search for paths from the adsorbed complex with the learned potential PET-MAD and D3(BJ) (175 atoms): 4,301 s on 8 vCPUs (Intel Xeon).", "r²SCAN+rVV10 search for a saddle in our DFT code, with the learned potential PET-MAD choosing the steps (175 atoms): 415 s on 16 vCPUs (AMD EPYC 9755).", "HSE06-D3(BJ) single points on 4 structures in our DFT code, with a search for lower electronic states (175 atoms): 84 s on one H100.", "ωB97M-V single points on 4 structures in our DFT code, with a search for lower electronic states (175 atoms): 192 s on one H100."]}